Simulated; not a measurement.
{"formula": "Ge0.938Mg0.062Se", "space_group": "Pnma", "property": "random alloy", "of": {"alloy": "Ge1-xMgxSe", "x": 0.062}, "method": {"name": "r²SCAN+rVV10 on a special quasirandom cell of 96 atoms, at 0 K and without the entropy of mixing; the gap is HSE06's without spin–orbit coupling, self-consistent on one k-point, plus what a dense mesh adds in the end members, and with degenerate band edges averaged", "program": "The DFT code, and icet 4.0 for the arrangement", "known_error": "In our tests on 150 semiconductors to which it gave 1 to 4 eV, HSE06 missed the measured gap by 0.3 eV on average, and was up to about 1 eV too narrow in ionic ones."}, "notes": ["A point with no name holds a band edge of an end member, and in the alloy may lie on a valley's slope.", "The gap with spin–orbit coupling is HSE06's, less the 0.02 eV that the coupling takes from the end members' gaps in r²SCAN+rVV10, in proportion.", "In our tests two codes' mixing energies differed by up to 1.3 meV per atom, which here would be 0.04 eV in the interaction parameter.", "The cell holds only 3 Mg atoms, so it is a rough stand-in for a random alloy.", "The distances are means over each shared site's 3 nearest atoms.", "The formation energy is relative to diamond Ge, hcp Mg and trigonal Se.", "Coordinates of k are in the reciprocal axes of the conventional cell."], "caution": "Some of these results are doubtful; see the notes after them.", "values": {"band_gap_eV": 1.46, "band_gap_with_spin_orbit_eV": 1.44, "gap_type": null, "valence_top_at": "near k = (0, 0, 0.32)", "conduction_bottom_at": "Γ", "least_direct_gap_eV": 1.47, "gaps_to_the_conduction_edge_at_other_points_eV": {"near k = (0, 0.38, 0)": 1.53, "near k = (0, 0.31, 0.23)": 1.63}, "bowing_at_this_x_eV": null, "end_members_gaps_in_this_structure_eV": {"GeSe": 1.36}, "mixing_energy_meV_per_atom": 26.6, "interaction_parameter_eV_per_shared_site": 0.908, "formation_energy_eV_per_atom": -0.265, "density_g_per_cm3": 5.23, "volume_Å3_per_atom": 23.58, "volume_above_vegards_law_percent": 0.6, "mean_nearest_neighbour_distances_Å": {"Ge–Se": 2.56, "Mg–Se": 2.6}}, "structure": {"cell": {"a": 11.07, "b": 3.82, "c": 4.461}, "sites": [[{"Ge": 0.938, "Mg": 0.062}, "4c", 0.127, 0.25, 0.1145], ["Se", "4c", 0.3529, 0.25, 0.9954]], "relaxed_in": "r²SCAN+rVV10", "starting_structure": "one between the relaxed GeSe and MgSe, both begun in the structure of GeSe, which is a measured one from the Crystallography Open Database"}, "ground_state": {"method": "r²SCAN+rVV10", "program": "dft", "energy_above_hull_meV_per_atom": 55}, "notes_on_the_results": {"notes": ["The direct and indirect gaps are too close to tell which is the smaller.", "The bowing has no value, since the end members' structures differ too much. Taken as they stand, the gaps would give 0.86 eV.", "That figure is of the gap from near k = (0, 0, 0.32) to Γ, which is 1.42 eV in GeSe and 2.87 in MgSe.", "In the form that it relaxes to, MgSe has a gap of 2.67 eV.", "MgSe relaxes far from this structure, into space group Fm-3m, and the mixing energy and Vegard's law are taken from that form.", "Among measured and predicted phases the hull is of GeSe (R-3m), Mg2GeSe4 (Pnma) and Ge, and lies 28 meV per atom below those end members.", "The structure is the supercell's average, in GeSe's symmetry, and the atoms lie up to 0.33 Å from its sites. A learned potential took the relaxation's first steps, and DFT finished it.", "The GeSe on the hull lies 29 meV per atom below a measured form, which is in space group Pnma (COD 1528768)."]}, "run_times": {"this_property": ["r²SCAN+rVV10 single point (8 atoms, 50 k-points, spin-polarised): 8 s on 4 vCPUs (AMD EPYC 9R45).", "r²SCAN+rVV10 relaxation, 2 runs (8 atoms, 9 steps): 18 s (50 k-points) and 29 s (210 k-points) on 4 vCPUs.", "r²SCAN+rVV10 single point with band energies, 2 runs (8 atoms, 60 k-points): 6 s (bands at 11 k-points) and 15 s (bands at 84 k-points) on 4 vCPUs (Intel Xeon).", "The learned potential PET-MAD, first guess at the structure, which DFT may not use (8 atoms): 15 s on 4 vCPUs (Intel Xeon).", "r²SCAN+rVV10 single point, 5 runs: from 7 s (2 atoms, 1,024 k-points) to 18 s (8 atoms, 40 k-points, spin-polarised) on 4 vCPUs, summing to 67 s.", "r²SCAN+rVV10 relaxation, 3 runs (8 atoms): from 10 s (36 k-points, 2 steps) to 38 s (72 k-points, 15 steps) on 4 vCPUs (Intel Xeon), summing to 72 s.", "r²SCAN+rVV10 relaxation, 2 runs: 11 s (8 atoms, 240 k-points, 4 steps) and 7.7 min (96 atoms, 2×2×2 k-mesh, 8 steps) on 16 vCPUs (Intel Xeon).", "r²SCAN+rVV10 single point with band energies, 7 runs: from 5 s (2 atoms, 6×6×6 k-mesh, bands at 68 k-points) to 11 s (8 atoms, 12 k-points, bands at 5 k-points) on 4 vCPUs (Intel Xeon), summing to 51 s.", "r²SCAN+rVV10 single point with band energies (96 atoms, 1 k-point, bands at 5 k-points): 92 s on 16 vCPUs (Intel Xeon).", "The learned potential PET-MAD, relaxations of the shaken end members, with the choice of their supercell (96 atoms): 30 s on 4 vCPUs (Intel Xeon).", "HSE06 single point with band energies, 4 runs (8 atoms, bands at 5 k-points): from 12 s (12 k-points) to 36 s (108 k-points) on 16 vCPUs, summing to 1.7 min.", "icet and the learned potential PET-MAD, search for a special quasirandom structure, and its relaxation to start DFT from (96 atoms): 94 s on 4 vCPUs (AMD EPYC).", "r²SCAN+rVV10+SOC single point with band energies, 2 runs (8 atoms, 12 k-points, bands at 5 k-points): 18 to 27 s each on 4 vCPUs (Intel Xeon).", "HSE06 single point with unfolded bands (96 atoms, 1 k-point, bands at 4 k-points): 69 min on 32 vCPUs (Intel Xeon).", "Together these used 40 vCPU-hours.", "Its runs, timed or not, include those on its pure end members."]}}